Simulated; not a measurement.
{"formula": "La2PaPuN6", "space_group": "P2_1/c", "property": "altermagnetism and spin splitting", "method": {"name": "r²SCAN", "program": "dft", "known_error": "Its classing of a given order agreed with a second analysis for all 137 antiferromagnets in our tests, so it is as sure as the calculated order and structure."}, "notes": ["The values leave out spin–orbit coupling.", "The remaining notes are on the crystal's structure and ground state.", "Few compounds of Pa have been made, so a missing competing phase is likelier than usual.", "A partly filled 5f shell has several states in r²SCAN, and a calculation can end in one that is up to 0.1 eV per atom above the lowest, with another gap and another ranking of the magnetic orders.", "The moments on plutonium are the spins alone, without the orbital moment, which opposes the spin and is usually as large or larger. The real moments on plutonium, and their order, may be quite different, or they may vanish.", "r²SCAN puts the filled 5f levels of plutonium too high and the empty ones too low, so the real gap may be much wider than r²SCAN's.", "The ground state's band edges weren't searched for again with spin–orbit coupling, so its gap with that may be too wide. The ground state's two gaps alone don't show whether spin–orbit coupling has inverted the bands.", "With spin–orbit coupling a gap in r²SCAN is usually too narrow, unless the bands are inverted, so it needn't be nearer the real one than the gap without.", "r²SCAN can choose the wrong magnetic order, or give one to a crystal that really has none."], "values": {"is_altermagnet": false, "largest_spin_moment_within_a_sphere_μB": 1.34, "best_other_order_less_best_altermagnet_meV_per_magnetic_atom": -4.2}, "structure": {"cell": {"a": 5.958, "b": 6.012, "c": 10.33, "beta": 124.89}, "sites": [["La", "4e", 0.2585, 0.0359, 0.7505], ["Pa", "2a", 0, 0, 0], ["Pu", "2d", 0.5, 0, 0.5], ["N", "4e", 0.1651, 0.0261, 0.2589], ["N", "4e", 0.276, 0.696, 0.0471], ["N", "4e", 0.3444, 0.2136, 0.0518]], "relaxed_in": "r²SCAN", "starting_structure": "a calculated one from the Alexandria database"}, "ground_state": {"method": "r²SCAN", "program": "dft", "energy_above_hull_meV_per_atom": 41, "magnetic_order": "antiferromagnetic"}, "notes_on_the_results": {"notes": ["In the calculated order, spins are opposed in all of the Pu–Pu pairs at 5.96 Å and in all at 5.98 Å. The real crystal's pattern can be another.", "It isn't an altermagnet, since a translation takes one spin's atoms to the other's, which makes the two spins' bands the same at every k-point. Of the orders that were searched, the best altermagnet lies 4.2 meV per Pu higher. That compares the best order of each sort on the structure and k-points of the search's rougher runs, and so leaves out what each gains by relaxing."]}}